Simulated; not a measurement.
{"formula": "Ag2Al2Se3S", "space_group": "C2", "property": "point defect", "of": {"defect": "Al vacancy"}, "method": {"name": "HSE06 supercell at one k-point, with the atoms held where r²SCAN left them after a search in PBEsol, and corrected for its size", "program": "VASP 6.6.1, with our DFT code for the band gap and the permittivities, and pydefect 0.10.1 for the correction", "known_error": "This sort of defect wasn't checked systematically, but donors' levels deeper than 0.1 eV were 0.3 eV from measured ones on average, and anion vacancies' 0.5 eV."}, "notes": ["Charges from +3 to −3 were calculated, in a supercell of 48 atoms whose images lie 10.9 Å apart. There, at one mean-value k-point, away from Γ, VASP relaxed 54 defect structures with PBEsol, and then, with r²SCAN, the best at each charge that the defect held. A relaxation stops, often at its first step in the second functional, once it is predicted to gain under 4 meV more in the first or 8 meV in the second, and that gain is counted. One that runs out of steps may have up to 50 meV left. The size correction (after Kumagai and Oba) uses a static permittivity of 8.0 to 8.5 by axis.", "The remaining notes are on the crystal's structure and ground state.", "r²SCAN puts Cu's and Ag's filled d levels too high, so such a compound's gap is typically 0.6 to 1.1 eV too narrow, and can close."], "caution": "Some of these results are doubtful; see the notes after them.", "values": {"host_band_gap_eV": 2.5, "stable_charges": null, "transition_levels": [{"charges": "+3/+2", "above_valence_band_eV": 0.1, "below_conduction_band_eV": 2.4}, {"charges": "+2/0", "above_valence_band_eV": null, "below_conduction_band_eV": null}, {"charges": "0/-1", "above_valence_band_eV": 0.83, "below_conduction_band_eV": 1.67}, {"charges": "-1/-2", "above_valence_band_eV": 1.55, "below_conduction_band_eV": 0.95}, {"charges": "-2/-3", "above_valence_band_eV": 1.62, "below_conduction_band_eV": 0.88}]}, "structure": {"cell": {"a": 12.223, "b": 5.982, "c": 5.883, "beta": 118.28}, "sites": [["Ag", "4c", 0.1158, 0, 0.8415], ["Al", "4c", 0.1233, 0.489, 0.3775], ["Se", "2a", 0, 0.7069, 0], ["Se", "4c", 0.2539, 0.7348, 0.7204], ["S", "2b", 0, 0.296, 0.5]], "relaxed_in": "r²SCAN", "starting_structure": "a calculated one from the Open Quantum Materials Database"}, "ground_state": {"method": "r²SCAN", "program": "our DFT code", "energy_above_hull_meV_per_atom": 3, "magnetic_order": "none"}, "notes_on_the_results": {"notes": ["VASP then ran HSE06 on eight of the defect's structures and on the perfect cell, with the atoms held. Those are the states that were stable in r²SCAN or might become so, and the hybrid hasn't tested any other charge. The valence-band top is the perfect cell's highest level, moved by r²SCAN's step from its k-point to the true top, and the gap of 2.5 eV is HSE06's by our DFT code.", "At a charge of +1 it was run only without spin, between two states that have spin. So a lower state there may have been missed, and the level that skips it isn't settled.", "As the Fermi level rises through the gap, the defect's charge seems to go from +3 to +2, then 0, then −1, then −2, then −3. (+3/+2) lies 0.10 eV above the valence-band top and 2.40 eV below the conduction-band bottom. (+2/0) isn't settled, and came out 0.43 eV above the valence-band top and 2.07 eV below the conduction-band bottom. It takes more than one electron at once (negative U), and there the charge +1 lies 0.28 eV higher. (0/−1) lies 0.83 eV above the valence-band top and 1.67 eV below the conduction-band bottom. (−1/−2) lies 1.55 eV above the valence-band top and 0.95 eV below the conduction-band bottom. (−2/−3) lies 1.62 eV above the valence-band top and 0.88 eV below the conduction-band bottom.", "Counting from the valence-band top, the study from r²SCAN's energies, in the same gap, has (+3/+2) at 0.07 eV; (+2/+1) at 0.16 eV; (+1/0) at 0.48 eV; (0/−1) at 1.02 eV; (−1/−2) at 1.23 eV; (−2/−3) at 1.79 eV.", "At a charge of −3, its nearest S (at first 2.27 Å away) moves by under 0.05 Å on average, and its 3 nearest Se (at first 2.39 Å away) move about 0.15 Å inwards. At a charge of −2, with one unpaired electron and 43% of the atoms' spin on one Se, its nearest S (at first 2.27 Å away) moves about 0.05 Å inwards, and its 3 nearest Se (at first 2.39 Å away) move by up to 0.1 Å outwards and 0.2 Å inwards. At a charge of −1, its nearest S (at first 2.27 Å away) moves about 0.05 Å inwards, and its 3 nearest Se (at first 2.39 Å away) move by 0.1 to 0.5 Å inwards, and two Se have formed a bond of 2.45 Å. At a charge of 0, with one unpaired electron and 46% of the atoms' spin on one Se and one S, its nearest S (at first 2.27 Å away) moves about 0.15 Å inwards, and its 3 nearest Se (at first 2.39 Å away) move by 0.2 to 0.4 Å inwards, and two Se have formed a bond of 2.44 Å. At a charge of +2, with one unpaired electron and 80% of the atoms' spin on three Se and one S, one Se atom nearby moves 2.6 Å, into the empty site, and then has 1 S at 2.36 Å and 2 Se at 2.49 to 2.55 Å.", "At a charge of +2, +1, 0 and −1 at least one starting structure didn't settle, or rearranged the whole cell, and is left out. At a charge of −1 or above, the vacancy's holes can bond the anions around it in many ways. So further starting structures brought those anions together, or moved one towards the empty site. The most promising new structures, if any, were also relaxed in r²SCAN, and count where it finds them clearly lower. A still lower one isn't ruled out. That near the valence-band top, and at so high a charge, (+3/+2) may not lie in the gap at all, given the error of the correction for the cell's size.", "At a charge of +2 it has in effect become Se on Al's site beside a vacancy of Se. No barrier to that change was calculated, so a plain vacancy may persist, with other levels. Only the nearest neighbours are listed, so longer bonds may be left out.", "The charge −2 is stable by only 0.04 eV, which is within this method's error, so it may not be stable at all. HSE06 often makes so wide a gap too narrow, by a few tenths of an eV or, in the widest, by over 2 eV, so levels may lie further from one edge or both than is given, and one just inside the true gap may be missed."]}, "run_times": {"this_property": ["Our DFT code, r²SCAN single point (8 atoms, 60 k-points): 11 s on 4 vCPUs (AMD EPYC).", "Our DFT code, HSE06 single point with band energies (8 atoms, 60 k-points, bands at 3 k-points): 76 s on 16 vCPUs (AMD EPYC).", "Our DFT code, r²SCAN single point with band energies (8 atoms, 5×5×5 k-mesh, bands at 4 k-points): 15 s on 4 vCPUs (AMD EPYC).", "Our DFT code, r²SCAN DFPT Γ-point phonons, permittivity and Born charges with their ground state (8 atoms, 75 k-points, further k-points of its own for the field's response): 47 s on 16 vCPUs (AMD EPYC).", "pydefect, finite-size charge corrections, 75 runs: 2 to 4 s each on 4 vCPUs (AMD EPYC), summing to 3.5 min.", "Its runs, timed or not, include those on the perfect crystal, and the semilocal search for the defect's structures."]}}